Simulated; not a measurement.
{"formula": "MnInO3", "space_group": "P6_3cm", "property": "band gap", "method": {"name": "HSE06, without phonons or spin–orbit coupling", "program": "dft", "known_error": "In our tests on 44 magnetic insulators of 3d metals, HSE06 missed the measured gap, mostly an edge of absorption, by 0.7 eV on average, and was usually too wide."}, "notes": ["HSE06 with spin–orbit coupling isn't set up here for magnets.", "Spin–orbit coupling, which is left out, may change this gap.", "The remaining notes are on the crystal's structure and ground state.", "r²SCAN+U can choose the wrong magnetic order, or give one to a crystal that really has none."], "caution": "The crystal's structure or ground state is in some doubt; see the notes after the results.", "values": {"band_gap_eV": 2.47, "gap_type": "direct", "valence_top_at": "Γ", "conduction_bottom_at": "Γ", "least_direct_gap_eV": 2.47, "band_gap_with_spin_orbit_eV": null, "sizes_of_the_largest_moments_within_atomic_spheres_μB": {"Mn": 3.27}}, "measured": ["Measured: ordered moment 3.25 μB (hexagonal manganite, for Mn, 1.5 K, neutron powder diffraction).", "Measured: ordered moment 3.25 μB (for Mn, at 1.5 K, by neutron diffraction, on a powder)."], "structure": {"cell": {"a": 5.912, "c": 11.479}, "sites": [["Mn", "6c", 0.3347, 0, 0], ["In", "2a", 0, 0, 0.2281], ["In", "4b", "1/3", "2/3", 0.2633], ["O", "2a", 0, 0, 0.0259], ["O", "4b", "1/3", "2/3", 0.4832], ["O", "6c", 0.3098, 0, 0.8348], ["O", "6c", 0.3589, 0, 0.1646]], "relaxed_in": "r²SCAN+U (U = 1.7 eV on Mn)", "starting_structure": "a calculated one from the Materials Project"}, "ground_state": {"method": "r²SCAN+U", "program": "dft", "energy_above_hull_meV_per_atom": 0, "band_gap_eV": 1.18, "magnetic_order": "ferrimagnetic", "kind_of_order_is_decided_in_this_method": false}, "notes_on_the_results": {"notes": ["Both edges belong to the majority spin.", "The valence bands are as high at M, to within 0.01 eV.", "The remaining notes are on the crystal's structure and ground state.", "The magnetic order is undecided, since the lowest states are too close to rank with confidence."]}, "run_times": {"this_property": ["HSE06 single point with band energies (30 atoms, 24 k-points, bands at 3 k-points, spin-polarised): 2.7 min on 16 vCPUs (AMD EPYC)."]}}